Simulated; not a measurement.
{"title": "The residual resistivity of Ir (fcc) with Ag on sites of Ir, 5.8 for each 100 of all its sites", "composition, at.%": {"Ir": 94.2, "Ag": 5.8}, "the perfect crystal": "Ir (fcc), Fm-3m (225)", "series": ["The residual resistivity of Ir (fcc) with Ag on sites of Ir", "The residual resistivity of Ir (fcc) with defects, about 6 for each 100 of all the crystal's sites", "The residual resistivity of metals with Ag on sites of the host, about 6 for each 100 of all the crystal's sites"], "method": "The Kubo–Greenwood formula, summed by our own script on the levels and velocities of plane-wave PAW DFT in VASP 6.6.1, in r²SCAN, PBEsol and LDA, all on structures that PBEsol relaxed at 400 eV on 2×2×2 k-points. Each method has one self-consistent run on each cell, on 8 other inequivalent k-points, at 400 eV, with a Gaussian smearing of 0.1 eV and the PBE PAW datasets Ag and Ir. The runs have no spin, and no moments were tried. A periodic cell conducts perfectly by itself, so each one's conductivity, as a mean over directions, was summed with an added scattering rate η of 0.1 to 0.5 eV (a Lorentzian's half width), and fitted to 1/(ρ + aη) + cη. The result is the cells' mean ρ, and the extrapolation is our own. The atoms are at rest, so it leaves out phonons, as well as grain boundaries, surfaces, spin–orbit coupling and localisation beyond the cell.", "structures found by": "Three supercells of different shapes each had 208 Ir sites. In each, 12 random Ir atoms were replaced by Ag. Each cell was shaken and relaxed on the learned potential PET-MAD, and PBEsol then relaxed its atoms and its cell. The disorder is frozen in, and wasn't annealed. We didn't calculate whether the crystal would hold so much, or would hold it in this form, so a real film may instead have other defects, clusters or a second phase.", "our tests": "We compared about 680 of our results with about 3 defects for each 100 sites, in PBEsol, with the dilute limit by another method and program, which they needn't match exactly. In hosts with ample carriers, about 530 defects with no spin gave a median of 0.99 times that limit, with four fifths between 0.78 and 1.22 times, and all between 0.3 and 2.5. Another 70 weak scatterers, whose limit is under 5 µΩ·cm, gave 0.8 to 2.3 times, and 34 that were run with spin 0.2 to 1.9. In semimetals and other hosts with few carriers, 46 gave 0.1 to 3.3 times. That leaves out the cases that we call unresolved and ten whose guests lay in another place, and no larger amount was compared. The functionals share these errors, so their spread is no bound on them.", "lab check": "This method narrowly passed its lab check on crystals. r²SCAN (or PBEsol, for three with moments) was off by a factor of 1.32 on average, where our limit for passing is 1.35, against the measured residual resistivities of 21 crystals with 2 to 26% of vacancies or solutes. It gave 0.6 to 1.3 times the measured value, but 3.5 times for one nitride whose perfect crystal is unstable. It put in the right order all ten pairs that differ only in amount, and whose measured values differ by over 20%. None had interstitials or exchanged atoms, and none was of NiAl, TiN, Ru, Mo, Rh or Ir.", "results": {"r²SCAN": {"the residual resistivity, in µΩ·cm": 19.6, "the same from each cell alone, µΩ·cm": [19.6, 20.4, 18.9], "the same from η of 0.2 to 0.6 eV, µΩ·cm": 20.3, "the same for the perfect crystal, which should give zero, µΩ·cm": 0.1, "states at the Fermi level, per eV and atom": 0.88, "the perfect crystal's states there": 0.81}, "PBEsol": {"the residual resistivity, in µΩ·cm": 18.8, "the same from each cell alone, µΩ·cm": [18.8, 19.7, 18.0], "the same from η of 0.2 to 0.6 eV, µΩ·cm": 19.5, "the same for the perfect crystal, which should give zero, µΩ·cm": 0.1, "states at the Fermi level, per eV and atom": 0.93, "the perfect crystal's states there": 0.84}, "LDA": {"the residual resistivity, in µΩ·cm": 18.6, "the same from each cell alone, µΩ·cm": [18.6, 19.4, 17.8], "the same from η of 0.2 to 0.6 eV, µΩ·cm": 19.3, "the same for the perfect crystal, which should give zero, µΩ·cm": 0.1, "states at the Fermi level, per eV and atom": 0.92, "the perfect crystal's states there": 0.84}}, "the methods' range, as % of their mean": 5, "the resistivity over the number of defects for each 100 of all the sites, µΩ·cm": {"r²SCAN": 3.4, "PBEsol": 3.3, "LDA": 3.2}, "each element's rough share of the states at the Fermi level within the atoms' spheres, in r²SCAN, %": {"Ir": 98, "Ag": 2}, "the relaxed cells, in PBEsol": {"density, g/cm³": 21.9, "the perfect crystal's density, g/cm³": 22.6, "swelling over the perfect crystal with as many sites, % by volume (unsure by 0.5 points or more)": 0.8, "the largest principal strain of any cell against the perfect crystal, at equal volumes, % (unsure by up to 2 points)": 0.0, "rms move of the atoms from their sites, Å": 0.03, "shortest and typical distance from an atom of the first element to the nearest of the second, Å": {"Ag–Ag": [2.67, 3.45], "Ag–Ir": [2.7, 2.73], "Ir–Ir": [2.63, 2.68]}}, "the first cell": {"vectors, Å": [[3.848, -9.61, 9.608], [3.847, -7.693, -11.534], [13.457, 5.763, 0.002]], "atoms, Å": [["Ag", 17.33, -11.55, -1.92], ["Ag", 9.61, -7.67, -5.76], ["Ag", 11.54, -11.54, -0.01], ["Ag", 15.4, -7.67, 0.0], ["Ag", 13.44, -11.54, 1.94], ["Ag", 7.69, -3.84, -7.69], ["Ag", 5.77, -9.63, -3.85], ["Ag", 15.37, 0.0, -3.83], ["Ag", 15.38, 0.0, -0.01], ["Ag", 7.7, -1.93, -1.93], ["Ag", 7.7, -3.85, 3.84], ["Ag", 9.6, -3.85, 5.75], ["Ir", 17.3, -3.85, -9.61], ["Ir", 17.3, -5.78, -7.69], ["Ir", 17.32, -7.69, -5.78], ["Ir", 15.39, -11.53, -3.85], ["Ir", 17.32, -9.59, -3.88], ["Ir", 19.24, -7.68, -3.85], ["Ir", 15.38, -13.49, -1.94], ["Ir", 19.25, -9.6, -1.93], ["Ir", 11.55, -5.78, -9.61], ["Ir", 13.47, -3.88, -9.58], ["Ir", 15.41, -1.92, -9.58], ["Ir", 9.6, -9.62, -7.71], ["Ir", 11.56, -7.71, -7.72], ["Ir", 13.46, -5.78, -7.68], ["Ir", 15.39, -3.85, -7.69], ["Ir", 9.61, -11.53, -5.74], ["Ir", 11.52, -9.57, -5.74], ["Ir", 13.46, -7.71, -5.78], ["Ir", 15.38, -5.77, -5.76], ["Ir", 17.28, -3.86, -5.8], ["Ir", 9.62, -13.47, -3.85], ["Ir", 11.51, -11.54, -3.81], ["Ir", 13.47, -9.6, -3.82], ["Ir", 15.38, -7.7, -3.84], ["Ir", 17.28, -5.8, -3.85], ["Ir", 9.61, -15.39, -1.92], ["Ir", 11.54, -13.49, -1.94], ["Ir", 13.51, -11.55, -1.95], ["Ir", 15.38, -9.62, -1.94], ["Ir", 17.34, -7.71, -1.95], ["Ir", 15.37, -11.52, 0.0], ["Ir", 17.33, -9.62, 0.02], ["Ir", 19.22, -7.69, 0.0], ["Ir", 5.77, -7.7, -9.63], ["Ir", 7.68, -5.78, -9.63], ["Ir", 9.68, -3.91, -9.67], ["Ir", 5.78, -9.62, -7.68], ["Ir", 7.67, -7.67, -7.72], ["Ir", 9.64, -5.76, -7.72], ["Ir", 11.56, -3.88, -7.69], ["Ir", 13.44, -1.93, -7.7], ["Ir", 15.39, 0.0, -7.67], ["Ir", 5.77, -11.57, -5.8], ["Ir", 7.7, -9.63, -5.79], ["Ir", 11.57, -5.75, -5.76], ["Ir", 13.46, -3.86, -5.77], ["Ir", 15.37, -1.97, -5.79], ["Ir", 7.71, -11.57, -3.85], ["Ir", 9.59, -9.64, -3.82], ["Ir", 11.56, -7.69, -3.82], ["Ir", 13.47, -5.77, -3.84], ["Ir", 15.4, -3.84, -3.85], ["Ir", 7.69, -13.46, -1.93], ["Ir", 9.58, -11.55, -1.95], ["Ir", 11.53, -9.59, -1.95], ["Ir", 13.43, -7.69, -1.95], ["Ir", 15.39, -5.74, -1.95], ["Ir", 17.29, -3.85, -1.9], ["Ir", 7.69, -15.38, 0.0], ["Ir", 9.56, -13.49, -0.03], ["Ir", 13.48, -9.58, -0.02], ["Ir", 17.33, -5.75, 0.0], ["Ir", 15.4, -9.62, 1.94], ["Ir", 17.33, -7.69, 1.95], ["Ir", 3.84, -7.7, -7.68], ["Ir", 5.75, -5.8, -7.7], ["Ir", 5.77, -7.69, -5.8], ["Ir", 7.66, -5.77, -5.75], ["Ir", 9.64, -3.89, -5.71], ["Ir", 11.57, -1.93, -5.74], ["Ir", 13.44, 0.0, -5.78], ["Ir", 7.68, -7.67, -3.82], ["Ir", 9.62, -5.74, -3.81], ["Ir", 11.54, -3.85, -3.84], ["Ir", 13.44, -1.95, -3.84], ["Ir", 5.78, -11.56, -1.9], ["Ir", 7.72, -9.6, -1.9], ["Ir", 9.61, -7.69, -1.93], ["Ir", 11.54, -5.79, -1.92], ["Ir", 13.45, -3.86, -1.92], ["Ir", 15.38, -1.99, -1.93], ["Ir", 7.71, -11.53, 0.0], ["Ir", 9.59, -9.59, 0.0], ["Ir", 11.55, -7.72, 0.0], ["Ir", 13.44, -5.75, 0.0], ["Ir", 15.38, -3.85, 0.01], ["Ir", 7.7, -13.46, 1.92], ["Ir", 9.56, -11.5, 1.96], ["Ir", 11.49, -9.57, 1.95], ["Ir", 13.44, -7.71, 1.95], ["Ir", 15.39, -5.74, 1.95], ["Ir", 17.31, -3.84, 1.92], ["Ir", 13.46, -9.58, 3.88], ["Ir", 15.38, -7.69, 3.83], ["Ir", 17.31, -5.77, 3.84], ["Ir", 3.87, -5.77, -5.79], ["Ir", 5.74, -3.85, -5.74], ["Ir", 7.65, -1.89, -5.7], ["Ir", 3.85, -7.69, -3.85], ["Ir", 5.75, -5.78, -3.84], ["Ir", 7.69, -3.88, -3.88], ["Ir", 9.64, -1.93, -3.89], ["Ir", 11.54, 0.0, -3.84], ["Ir", 13.43, 1.95, -3.84], ["Ir", 5.77, -7.66, -1.9], ["Ir", 7.69, -5.75, -1.92], ["Ir", 9.64, -3.87, -1.92], ["Ir", 11.53, -1.92, -1.93], ["Ir", 13.4, 0.0, -1.92], ["Ir", 5.77, -9.63, -0.01], ["Ir", 7.68, -7.69, -0.01], ["Ir", 9.63, -5.76, 0.0], ["Ir", 11.54, -3.85, 0.0], ["Ir", 13.44, -1.95, -0.01], ["Ir", 5.77, -11.53, 1.93], ["Ir", 7.69, -9.61, 1.92], ["Ir", 9.61, -7.69, 1.92], ["Ir", 11.54, -5.78, 1.92], ["Ir", 13.47, -3.85, 1.92], ["Ir", 15.38, -1.95, 1.95], ["Ir", 7.69, -11.53, 3.84], ["Ir", 9.6, -9.6, 3.85], ["Ir", 11.54, -7.69, 3.85], ["Ir", 13.46, -5.77, 3.84], ["Ir", 15.39, -3.84, 3.85], ["Ir", 13.47, -7.68, 5.77], ["Ir", 15.39, -5.76, 5.76], ["Ir", 17.31, -3.85, 5.77], ["Ir", 5.78, -13.43, 3.82], ["Ir", 3.86, -3.82, -3.84], ["Ir", 5.73, -1.92, -3.86], ["Ir", 7.68, 0.02, -3.86], ["Ir", 3.9, -5.77, -1.92], ["Ir", 5.75, -3.87, -1.92], ["Ir", 9.64, 0.02, -1.92], ["Ir", 11.54, 1.93, -1.92], ["Ir", 13.45, 3.84, -1.92], ["Ir", 3.87, -7.72, -0.01], ["Ir", 5.76, -5.76, 0.01], ["Ir", 7.7, -3.87, 0.05], ["Ir", 9.65, -1.94, 0.02], ["Ir", 11.55, 0.0, 0.01], ["Ir", 13.44, 1.94, 0.0], ["Ir", 5.78, -7.7, 1.93], ["Ir", 7.69, -5.8, 1.89], ["Ir", 9.65, -3.85, 1.91], ["Ir", 11.55, -1.93, 1.93], ["Ir", 13.44, 0.0, 1.94], ["Ir", 5.76, -9.61, 3.85], ["Ir", 7.69, -7.67, 3.84], ["Ir", 9.64, -5.83, 3.81], ["Ir", 11.56, -3.85, 3.81], ["Ir", 13.45, -1.93, 3.84], ["Ir", 15.38, -0.01, 3.82], ["Ir", 5.78, -11.54, 5.76], ["Ir", 7.69, -9.6, 5.77], ["Ir", 9.62, -7.67, 5.76], ["Ir", 11.56, -5.79, 5.77], ["Ir", 13.44, -3.85, 5.78], ["Ir", 15.38, -1.93, 5.76], ["Ir", 11.55, -7.71, 7.69], ["Ir", 13.46, -5.8, 7.66], ["Ir", 15.41, -3.84, 7.66], ["Ir", 1.93, -3.78, -1.92], ["Ir", 3.86, -1.91, -1.92], ["Ir", 5.74, 0.03, -1.92], ["Ir", 3.86, -3.82, -0.01], ["Ir", 5.75, -1.92, 0.02], ["Ir", 7.69, 0.01, 0.02], ["Ir", 9.62, 1.93, 0.0], ["Ir", 11.57, 3.82, 0.0], ["Ir", 3.87, -5.77, 1.94], ["Ir", 5.74, -3.85, 1.89], ["Ir", 7.69, -1.9, 1.89], ["Ir", 9.63, 0.01, 1.9], ["Ir", 11.54, 1.93, 1.93], ["Ir", 3.85, -7.69, 3.84], ["Ir", 5.74, -5.79, 3.84], ["Ir", 9.64, -1.86, 3.81], ["Ir", 11.54, 0.01, 3.84], ["Ir", 5.76, -7.7, 5.76], ["Ir", 7.66, -5.83, 5.79], ["Ir", 11.56, -1.9, 5.76], ["Ir", 5.76, -9.62, 7.69], ["Ir", 7.68, -7.69, 7.69], ["Ir", 9.61, -5.79, 7.71], ["Ir", 1.91, -1.93, 0.0], ["Ir", 3.85, 0.0, 0.0], ["Ir", 5.77, 1.91, -0.01], ["Ir", 1.92, -3.82, 1.95], ["Ir", 3.84, -1.92, 1.92], ["Ir", 5.77, 0.0, 1.93], ["Ir", 3.86, -3.85, 3.85], ["Ir", 3.84, -5.77, 5.76], ["Ir", 3.84, -7.69, 7.68], ["Ir", 21.15, -11.54, -1.92]]}, "run_times": ["relaxations with the learned potential PET-MAD, and not DFT, 4 runs (208 atoms): 19 to 32 s each on 4 vCPUs (AMD EPYC, Intel Xeon).", "PBEsol relaxation, in VASP, 4 runs (208 atoms): 1,807 to 2,963 s each on 32 vCPUs (AMD EPYC, Intel Xeon).", "r²SCAN single point with optical matrix elements, in VASP, 6 runs (208 atoms): 3,081 to 8,623 s each on 32 vCPUs (AMD EPYC, Intel Xeon).", "PBEsol single point with optical matrix elements, in VASP, 6 runs (208 atoms): 2,370 to 6,625 s each on 32 vCPUs (AMD EPYC).", "LDA single point with optical matrix elements, in VASP, 6 runs (208 atoms): 1,721 to 6,618 s each on 32 vCPUs (AMD EPYC, Intel Xeon)."]}